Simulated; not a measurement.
{"formula": "ErCr4Al8", "space_group": "I4/mmm", "property": "magnetic ordering temperature, exchange couplings and magnons", "method": {"name": "r²SCAN linear response, with a classical Monte Carlo", "program": "Our DFT code and UppASD 6.0.2"}, "notes": ["The spins are turned slightly, with all the electrons free to relax, and the energy is mapped on E = −Σ J e·e over pairs of unit vectors, so a positive J favours parallel spins.", "The Curie–Weiss temperature is much rougher than an ordering temperature, and can have the wrong sign where couplings compete.", "A coupling's neighbours are the number of such pairs that an atom of its first site has, on average.", "The remaining notes are on the crystal's structure and ground state.", "Er is calculated as trivalent, with its 4f electrons held in the core, so their moment and levels are left out. Its PAW file is pslibrary's, regenerated with an added f projector that was set by agreement with VASP.", "r²SCAN can give a metal moments that are too large, or that the real one lacks, and can choose the wrong order."], "caution": "Some of these results are doubtful; see the notes after them.", "values": {"neel_temperature_without_4f_moments_K": 1700, "mean_field_temperature_without_4f_moments_K": 2570, "curie_weiss_temperature_without_4f_moments_K": -1500, "model_keeps_the_order": true, "magnon_bandwidth_meV": 565, "fastest_magnon_speed_km_per_s": 130, "mean_spins_with_what_they_induce_μB": {"Cr": 2.94}, "chief_couplings": [{"pair": "Cr–Cr", "distance_Å": 2.59, "neighbours": 2, "spins": "opposed", "J_meV": -207.2}, {"pair": "Cr–Cr", "distance_Å": 4.49, "neighbours": 4, "spins": "parallel", "J_meV": 34.2}, {"pair": "Cr–Cr", "distance_Å": 5.19, "neighbours": 10, "spins": "80% opposed", "J_meV": {"from": -9.3, "to": -5.8}}, {"pair": "Cr–Cr", "distance_Å": 6.35, "neighbours": 2, "spins": "parallel", "J_meV": 12.1}, {"pair": "Cr–Cr", "distance_Å": 6.35, "neighbours": 2, "spins": "parallel", "J_meV": -9.7}, {"pair": "Cr–Cr", "distance_Å": 6.86, "neighbours": 4, "spins": "opposed", "J_meV": -14.0}, {"pair": "Cr–Cr", "distance_Å": 6.86, "neighbours": 12, "spins": "33% opposed", "J_meV": -0.4}, {"pair": "Cr–Cr", "distance_Å": 8.2, "neighbours": 4, "spins": "parallel", "J_meV": 5.5}, {"pair": "Cr–Cr", "distance_Å": 8.2, "neighbours": 4, "spins": "parallel", "J_meV": 1.1}]}, "structure": {"cell": {"a": 8.986, "c": 5.182}, "sites": [["Er", "2a", 0, 0, 0], ["Cr", "8f", 0.25, 0.25, 0.25], ["Al", "8i", 0.3481, 0, 0], ["Al", "8j", 0.2752, 0.5, 0]], "relaxed_in": "r²SCAN", "starting_structure": "a calculated one from the Materials Project"}, "ground_state": {"method": "r²SCAN", "program": "our DFT code", "energy_above_hull_meV_per_atom": 0, "magnetic_order_without_4f_moments": "antiferromagnetic"}, "notes_on_the_results": {"notes": ["In this calculation it is a metal. The 4f spins of Er are left out, since those electrons are held in the core. So these results are for the other spins alone. In the real crystal the 4f spins couple to those, which can change the order, its temperature and its magnons, most where the other spins' own couplings are weak.", "All of one atom's couplings add up to: Cr +665 meV. In such a sum each counts as positive where it favours this order. The model fades them out between 12 and 24 Å, and each sum is of the faded ones, though the chief couplings are given whole. In the model, parallel spins lie 526 meV per spin above this order, with the structure held.", "In the model this order is stable against every small turn, so no spiral, canting or other order lies lower.", "The magnons are from linear spin-wave theory without anisotropy. The higher magnons would be broadened by the electrons' spin flips.", "The response is on a k-mesh of 250 points, with a smearing of 0.1 eV.", "A metal's distant couplings converge slowly. In our test on 142 metals of up to 16 atoms, by the force theorem, a k-mesh 1.5 times as fine, with the couplings faded out by 36 Å, changed the mean-field temperature by a median 1%. It changed those stiffnesses and magnon speeds that we would give as values by a median 3%, and one in ten by over 14%, and it reversed the order's stability against small turns in 9 of the metals."]}, "run_times": {"this_property": ["Our DFT code, r²SCAN single point (26 atoms, 54 k-points, spin-polarised, light settings): 33 s on 4 vCPUs (AMD EPYC).", "Our DFT code, r²SCAN single point with exchange couplings (26 atoms, 250 k-points, spin-polarised): 15 min on 16 vCPUs (Intel Xeon).", "UppASD, classical Heisenberg Monte Carlo temperature scan with the model's ground state and spin waves (8 spins and 4,424 couplings per cell, supercells of some thousands of spins): 5.8 min on 4 vCPUs (AMD EPYC).", "Together these used 4.5 vCPU-hours."]}}